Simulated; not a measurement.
{"material": "ScCo on F-terminated diamond(110)", "family": "contacts to diamond", "design": {"semiconductor": "diamond", "face": "(110)", "contact": "ScCo", "termination": "F"}, "name": "ScCo on F-terminated diamond(110)", "semiconductor": "diamond", "semiconductor_face": "(110)", "contact": "ScCo", "contact_structure": "relaxed from COD 1523971", "contact_space_group": "Pm-3m", "spin": "none, so any magnetic order is left out", "terminating_element": "F", "segregated_element": null, "method": "Periodic cells of alternating semiconductor and contact, each with two interfaces and its own orientation of the contact, which takes the strain. The learned potential PET-MAD chose each cell's endings and arrangement. Our DFT code then relaxed all but the semiconductor's middle in r²SCAN (PAW, 480 eV). A barrier joins r²SCAN's Fermi level to the bulk's HSE06 band edges through the electrostatic potential in that middle, with spin–orbit coupling in the valence edge. It and the interface energy are means of the cell's two interfaces. The interface energy is against the bulk semiconductor and the strained contact, whose strain energy is the learned potential's, at the chemical potentials given, which are in the middle of any range that is left free, and against the pure element for any added atoms. That with no reservoir has each cell at the potentials that favour it least, of those that the two crystals allow. A relaxation has settled once its forces are under 0.12 eV/Å and the next step promises under 0.03 eV, or once they are under 0.35 eV/Å and two steps have gained under 0.03 eV.", "check_against_measurements": {"summary": "This method failed its comparison with measurements on such contacts. Against published hole barriers of 38 contacts on bare or terminated diamond, it was 0.62 eV off (root mean square), and 0.31 eV too high on average. The difference between two contacts or terminations was 0.66 eV off, which ties with the 0.67 eV of predicting none. Compounds and interface energies are unchecked. That comparison came before terminated faces were made to keep their order, and a rerun of most of those cases was no better. The calculated gap is 5.30 eV, against a measured 5.47 (as quoted by Baumann and Nemanich, Journal of Applied Physics 83, 2072, 1998). So these values are this method's, and aren't known to be a real contact's.", "properties": {}}, "notes": ["with one cell, the barrier is that of the arrangement found, and another search could give a different one", "the interface energy includes the added atoms' binding, against their own gas or crystal, so it can be negative", "every interface is clean and at 0 K; the search lets the outer 3 to 4 Å of each crystal mix, which for a reactive metal can take up most or all of the contact, as that may be only 11 Å thick", "the search is short and can miss the lowest arrangement, and the barriers have no image lowering or band bending", "the k-mesh is shifted to leave out the zone's centre, so states at a band's very edge aren't sampled; a negative barrier means that the Fermi level lies in the band, and its size is rough", "VASP supplied the band edges' small steps from the k-mesh to the true extrema, and the spin–orbit shift", "each face has one terminating atom for each of its outer atoms, and the search favoured arrangements that keep that layer on it under the contact"], "caution": "Some of these results are doubtful; see the notes after them.", "electron_barrier_eV": 3.24, "hole_barrier_eV": 2.06, "hse06_band_gap_eV": 5.3, "interface_energy_J_per_m2": -9.81, "interface_energy_with_no_reservoir_J_per_m2": -9.43, "values_are": "means over the cells", "cells_without_a_result": 0, "barrier_standard_error_eV": 0.23, "barrier_standard_error_is": "from the 0.23 eV by which such a contact's cells usually scatter", "chemical_potentials_against_the_elements_eV": {"C": 0.0, "Sc": -0.32, "Co": -0.32}, "cells": [{"contact_face": "(110)", "contact_strains_percent": [-1.8, -1.8], "area_angstrom2": 26.9, "formula": "C78Co8F12Sc12", "electron_barrier_eV": 3.24, "hole_barrier_eV": 2.06, "interface_energy_J_per_m2": -9.81, "k_mesh": [6, 4, 1], "largest_force_eV_per_angstrom": 0.247, "relaxation_settled": false, "thickest_mixed_layer_angstrom": 0.0, "contact_atoms": 20, "contact_atoms_over_3.6_angstrom_from_the_semiconductors": 19, "structure_from_the_learned_potential": {"lattice_angstrom": [[2.518, 3.561, 0.0], [-5.035, 3.561, 0.0], [-0.751, -0.567, 32.315]], "species": ["Sc", "Sc", "Co", "Co", "Sc", "Sc", "F", "F", "F", "F", "F", "F", "C", "C", "C", "C", "C", "C", "C", "C", "C", "C", "C", "C", "C", "C", "C", "C", "C", "C", "C", "C", "C", "C", "C", "C", "C", "C", "C", "C", "C", "C", "C", "C", "C", "C", "C", "C", "C", "C", "C", "C", "C", "C", "C", "C", "C", "C", "C", "C", "C", "C", "C", "C", "C", "C", "C", "C", "C", "C", "C", "C", "C", "C", "C", "C", "C", "C", "C", "C", "C", "C", "C", "C", "C", "C", "C", "C", "C", "C", "F", "F", "F", "F", "F", "F", "Sc", "Sc", "Co", "Co", "Sc", "Sc", "Co", "Co", "Sc", "Sc", "Co", "Co", "Sc", "Sc"], "cartesian_positions_angstrom": [[-2.531, 5.541, -12.283], [0.046, 3.848, -12.276], [-2.503, 2.913, -12.141], [0.016, 1.132, -12.084], [-3.852, 3.648, -10.123], [-1.152, 2.181, -10.102], [-2.496, 3.022, -8.257], [-2.53, 6.572, -8.232], [-0.012, 3.017, -8.234], [-1.265, 1.152, -8.052], [-1.243, 4.75, -8.06], [-3.775, 4.744, -8.054], [-2.515, 6.187, -6.872], [-0.006, 2.618, -6.872], [-2.518, 2.619, -6.868], [-1.26, 1.794, -6.823], [-1.259, 5.362, -6.843], [1.258, 1.804, -6.829], [-0.005, 0.02, -5.676], [-2.514, 3.584, -5.682], [-0.006, 3.569, -5.682], [-1.268, 0.869, -5.643], [-1.257, 4.438, -5.654], [-3.78, 4.433, -5.655], [0.001, 2.652, -4.411], [-2.52, 6.227, -4.408], [-2.512, 2.662, -4.41], [-1.26, 5.339, -4.402], [-1.26, 1.772, -4.391], [1.268, 1.77, -4.398], [-2.518, 3.561, -3.147], [-1.259, 4.451, -3.147], [-2.518, 7.121, -3.147], [-3.777, 4.451, -3.147], [0.0, 3.561, -3.147], [-1.259, 0.89, -3.147], [-1.259, 5.341, -1.888], [-2.518, 2.67, -1.888], [-3.777, 5.341, -1.888], [-2.518, 6.231, -1.888], [-1.259, 1.78, -1.888], [0.0, 2.67, -1.888], [-2.518, 3.561, -0.629], [-1.259, 4.451, -0.629], [-2.518, 7.121, -0.629], [-3.777, 4.451, -0.629], [0.0, 3.561, -0.629], [1.259, 4.451, -0.629], [-1.259, 5.341, 0.629], [-2.518, 2.67, 0.629], [-3.777, 5.341, 0.629], [-2.518, 6.231, 0.629], [-1.259, 1.78, 0.629], [0.0, 2.67, 0.629], [-2.518, 3.561, 1.888], [-1.259, 4.451, 1.888], [-2.518, 7.121, 1.888], [-3.777, 4.451, 1.888], [0.0, 3.561, 1.888], [1.259, 4.451, 1.888], [-1.259, 5.341, 3.147], [-2.518, 2.67, 3.147], [-3.777, 5.341, 3.147], [-2.518, 6.231, 3.147], [-1.259, 1.78, 3.147], [0.0, 2.67, 3.147], [0.001, 3.56, 4.399], [-2.518, 3.558, 4.404], [-0.004, 0.0, 4.408], [-1.258, 4.448, 4.405], [1.257, 4.453, 4.406], [-3.78, 4.449, 4.399], [0.002, 2.672, 5.652], [-3.777, 5.342, 5.651], [-2.518, 6.232, 5.667], [-2.509, 2.667, 5.664], [-1.248, 1.778, 5.661], [-1.26, 5.344, 5.667], [0.002, 3.586, 6.906], [-3.776, 4.433, 6.902], [-0.003, 0.013, 6.925], [-2.516, 3.574, 6.93], [1.26, 4.442, 6.937], [-1.256, 4.439, 6.932], [0.004, 2.648, 8.056], [1.25, 1.813, 8.066], [-2.525, 6.198, 8.12], [-2.52, 2.645, 8.125], [-1.258, 1.834, 8.125], [-1.259, 5.381, 8.131], [0.062, 3.237, 9.31], [-3.842, 4.834, 9.352], [-2.528, 3.165, 9.422], [-2.582, 6.689, 9.432], [-1.274, 4.894, 9.458], [-1.207, 1.39, 9.463], [-0.952, 2.921, 11.31], [-2.983, 5.308, 11.342], [0.524, 2.337, 13.292], [-1.987, 4.109, 13.342], [-2.057, 1.356, 13.494], [-4.44, 3.328, 13.509], [-0.732, 0.563, 15.661], [-3.247, 2.34, 15.665], [-0.75, 3.206, 15.661], [-3.231, 5.042, 15.663], [0.526, 2.344, 17.87], [-1.991, 4.123, 17.864], [-1.987, 1.458, 17.874], [-4.513, 3.231, 17.87]]}, "structure_relaxed_in_r2scan": {"lattice_angstrom": [[2.518, 3.561, 0.0], [-5.035, 3.561, 0.0], [0.014, -0.731, 34.046]], "species": ["Sc", "Sc", "Co", "Co", "Sc", "Sc", "F", "F", "F", "F", "F", "F", "C", "C", "C", "C", "C", "C", "C", "C", "C", "C", "C", "C", "C", "C", "C", "C", "C", "C", "C", "C", "C", "C", "C", "C", "C", "C", "C", "C", "C", "C", "C", "C", "C", "C", "C", "C", "C", "C", "C", "C", "C", "C", "C", "C", "C", "C", "C", "C", "C", "C", "C", "C", "C", "C", "C", "C", "C", "C", "C", "C", "C", "C", "C", "C", "C", "C", "C", "C", "C", "C", "C", "C", "C", "C", "C", "C", "C", "C", "F", "F", "F", "F", "F", "F", "Sc", "Sc", "Co", "Co", "Sc", "Sc", "Co", "Co", "Sc", "Sc", "Co", "Co", "Sc", "Sc"], "cartesian_positions_angstrom": [[-2.407, 5.739, -12.607], [0.077, 3.886, -12.637], [-2.429, 3.033, -12.683], [0.092, 1.247, -12.714], [-3.633, 4.022, -10.436], [-1.244, 2.097, -10.51], [-2.552, 2.872, -9.306], [-2.456, 5.788, -10.46], [0.066, 3.83, -10.488], [-1.237, 1.101, -8.172], [-1.287, 4.605, -8.075], [-3.813, 4.664, -8.208], [-2.535, 6.17, -6.85], [-0.003, 2.629, -6.86], [-2.523, 2.569, -6.793], [-1.254, 1.862, -6.956], [-1.277, 5.42, -6.966], [1.244, 1.861, -6.922], [-0.007, -0.014, -5.695], [-2.524, 3.549, -5.687], [-0.004, 3.561, -5.694], [-1.26, 0.874, -5.686], [-1.259, 4.442, -5.664], [-3.785, 4.422, -5.702], [-0.001, 2.672, -4.398], [-2.522, 6.232, -4.396], [-2.517, 2.67, -4.388], [-1.264, 5.342, -4.412], [-1.26, 1.781, -4.417], [1.256, 1.778, -4.42], [-2.518, 3.561, -3.147], [-1.259, 4.451, -3.147], [-2.518, 7.121, -3.147], [-3.777, 4.451, -3.147], [0.0, 3.561, -3.147], [-1.259, 0.89, -3.147], [-1.259, 5.341, -1.888], [-2.518, 2.67, -1.888], [-3.777, 5.341, -1.888], [-2.518, 6.231, -1.888], [-1.259, 1.78, -1.888], [0.0, 2.67, -1.888], [-2.518, 3.561, -0.629], [-1.259, 4.451, -0.629], [-2.518, 7.121, -0.629], [-3.777, 4.451, -0.629], [0.0, 3.561, -0.629], [1.259, 4.451, -0.629], [-1.259, 5.341, 0.629], [-2.518, 2.67, 0.629], [-3.777, 5.341, 0.629], [-2.518, 6.231, 0.629], [-1.259, 1.78, 0.629], [0.0, 2.67, 0.629], [-2.518, 3.561, 1.888], [-1.259, 4.451, 1.888], [-2.518, 7.121, 1.888], [-3.777, 4.451, 1.888], [0.0, 3.561, 1.888], [1.259, 4.451, 1.888], [-1.259, 5.341, 3.147], [-2.518, 2.67, 3.147], [-3.777, 5.341, 3.147], [-2.518, 6.231, 3.147], [-1.259, 1.78, 3.147], [0.0, 2.67, 3.147], [-0.0, 3.558, 4.404], [-2.52, 3.559, 4.407], [0.002, -0.002, 4.403], [-1.26, 4.445, 4.405], [1.258, 4.448, 4.402], [-3.776, 4.451, 4.404], [-0.002, 2.664, 5.656], [-3.776, 5.342, 5.657], [-2.512, 6.226, 5.656], [-2.523, 2.664, 5.662], [-1.266, 1.777, 5.653], [-1.257, 5.336, 5.66], [0.008, 3.545, 6.916], [-3.785, 4.455, 6.914], [-0.003, 0.027, 6.945], [-2.518, 3.603, 6.951], [1.256, 4.418, 6.945], [-1.257, 4.398, 6.953], [-0.026, 2.642, 8.145], [1.271, 1.801, 8.14], [-2.474, 6.137, 8.028], [-2.516, 2.558, 8.002], [-1.31, 1.866, 8.025], [-1.268, 5.444, 8.002], [-0.059, 3.401, 9.294], [-3.742, 4.598, 9.286], [-1.406, 4.305, 11.332], [-3.756, 6.164, 11.384], [-1.276, 6.875, 12.626], [-1.268, 1.563, 12.548], [-0.13, 3.403, 12.518], [-2.657, 5.141, 12.648], [1.333, 2.34, 14.9], [-1.165, 4.11, 14.88], [-1.148, 1.434, 14.713], [-3.67, 3.194, 14.773], [0.096, 0.533, 16.98], [-2.414, 2.31, 16.983], [0.094, 3.204, 16.991], [-2.421, 4.984, 17.005], [1.362, 2.301, 19.197], [-1.156, 4.084, 19.204], [-1.161, 1.405, 19.167], [-3.666, 3.2, 19.176]]}}], "notes_on_the_results": {"notes": ["in cell 1 some or most of the terminating atoms have left the carbon, so the face is no longer as it's named", "the relaxation of cell 1 stopped before it had settled, so those values aren't a fully relaxed interface's", "the search could add or remove atoms at the chemical potentials given, as if from a reservoir, and the interface energy includes what that gained; had the two crystals been their only source, with pure elements left over, the same cells would give −9.43 J/m², or less if those elements reacted in turn"]}, "run_times": ["structure search with the learned potential PET-MAD (110 atoms): 686 s on 16 vCPUs (Intel Xeon).", "r²SCAN relaxation in our DFT code (110 atoms): 354 s on 16 vCPUs (AMD EPYC).", "r²SCAN single point in our DFT code (110 atoms): 141 s on 16 vCPUs (AMD EPYC)."]}